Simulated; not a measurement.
{"formula": "Rh2AsO6", "space_group": "Pnnm", "property": "orbital make-up of the electronic states", "method": {"name": "r²SCAN, with Löwdin's projections of the states", "program": "our DFT code", "known_error": "In our tests on 61 crystals, our DFT code and VASP agreed within 0.05 eV on a centre and 1 point on a share nine times in ten, but another choice of orbitals often changes a share by 10 to 60% of itself, and typically moves a centre by 0.1 eV, or by 0.3 for an early metal's d and 0.7 for a metal's p."}, "notes": ["Our DFT code projects the states on free atoms' orbitals, made orthogonal by Löwdin's method, and our own script averages over energy, so counts and shares are approximate.", "A shell's centre is the mean energy of the middle 80% of its filled states, over all its element's atoms, and its marks are the means around their 10% and 90% points. Its count includes its share of the bonds, so a formally empty shell has one too.", "What a shell has below the lowest energy that is counted, as in the 2s bands of N, O and F, is left out, so its count can be short.", "Energies are from the Fermi level, and states are counted down to −12 eV, or −17 for As 4s. A shell may have gaps between its marks, so its centre is a mean and needn't be a level. Weight in a distant band can pull a mark far out, and the centre too.", "Densities of states are of both spins, and are converged to about 5%, except beside narrow peaks and in dips. Those at the Fermi level are averaged over about 0.1 eV, so beside a steep edge they take in its tail.", "The rest of the states lies in shells that aren't named, such as most elements' outer s, or in no orbital, as between the atoms. Most metals' empty p shells aren't projected on, so their neighbours' counts and shares take in part of that weight.", "The remaining notes are on the crystal's structure and ground state.", "Without a U, r²SCAN can turn an insulating oxide or halide with moments into a metal.", "r²SCAN can give a metal moments that are too large, or that the real one lacks, and can choose the wrong order."], "caution": "The crystal's structure or ground state is in some doubt; see the notes after the results.", "structure": {"cell": {"a": 4.44, "b": 5.031, "c": 8.408}, "sites": [["Rh", "4e", 0, 0, 0.181], ["As", "2c", 0, 0.5, 0], ["O", "4g", 0.2131, 0.1849, 0], ["O", "8h", 0.2322, 0.6629, 0.1557]], "relaxed_in": "r²SCAN", "starting_structure": "a calculated one from the Alexandria database"}, "values": {"filled_shells": {"Rh 4d": {"electrons_per_atom": 7.1, "centre_eV": -3.1, "lower_mark_eV": -7.1, "upper_mark_eV": -0.6}, "As 4s": {"electrons_per_atom": 0.7, "centre_eV": -10.54, "lower_mark_eV": -11.3, "upper_mark_eV": -3.7}, "As 4p": {"electrons_per_atom": 1.1, "centre_eV": -7.21, "lower_mark_eV": -8.2, "upper_mark_eV": -3.4}, "O 2p": {"electrons_per_atom": 4.8, "centre_eV": -4.73, "lower_mark_eV": -7.9, "upper_mark_eV": -1.7}}, "states_at_the_fermi_level_per_eV_per_atom": 0.41, "mean_states_per_eV_per_atom_in_ranges_from_the_fermi_level": {"−1.5 to 0 eV": 0.57, "−0.3 to 0 eV": 0.42, "0 to 0.3 eV": 0.36, "0 to 1.5 eV": 0.11}, "shares_at_the_fermi_level_percent": {"Rh 4d": 53, "O 2p": 45, "the rest": 2}, "states_at_the_fermi_level_per_eV_per_atom_of_its_element": {"Rh 4d": 0.99, "As 4s": 0.013, "As 4p": 0.016, "O 2p": 0.28}}, "ground_state": {"method": "r²SCAN", "program": "our DFT code", "energy_above_hull_meV_per_atom": 13, "magnetic_order": "ferromagnetic", "kind_of_order_is_decided_in_this_method": false}, "notes_on_the_results": {"notes": ["Within 1.5 eV of the Fermi level the density of states, per eV and atom and averaged over about 0.1 eV, is highest (0.76) at −1.35 eV. It stays above half of that from −2.03 to −0.12 eV, which reaches beyond those 1.5 eV. Unaveraged, it is under 0.002, as in a gap or a very light band, from about +0.32 to +1.17 eV.", "The remaining notes are on the crystal's structure and ground state.", "Another structure of this formula, one from Alexandria in space group P4_2/mnm, lies 13 meV per atom below the crystal.", "The magnetic order is undecided, since the lowest states are too close to rank with confidence."]}, "run_times": {"this_property": ["Our DFT code, r²SCAN single point with density of states (18 atoms, 280 k-points, 1,560-point k-mesh for the density of states, spin-polarised): 64 s on 16 vCPUs (AMD EPYC)."]}}